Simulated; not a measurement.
{"formula": "La2MoO5", "space_group": "P4/m", "property": "Bader charges", "method": {"name": "r²SCAN+U (U = 2.7 eV on Mo), with Bader's analysis of the density", "program": "our DFT code", "known_error": "In our tests on over 100 crystals, our DFT code's and VASP's mean charges of an element differed by 0.01 e in the median, and by about 0.3 e at most, in perchlorates, where our DFT code's match a calculation with all the electrons."}, "notes": ["Sites are numbered by element in the order of the structure's list, and are given only where an element's atoms differ by 0.05 e or more.", "A Bader charge is not an oxidation state: in a salt it's usually smaller, and in an alloy it also counts how the atoms share the space.", "Our own script averages the atoms' charges, and gives any maximum of the density on a bond between two like atoms of a non-metal or metalloid to those atoms.", "The remaining notes are on the crystal's structure and ground state.", "The gap in r²SCAN+U may be too narrow, but a U on Mo or W can also open a gap in a crystal that is really a metal.", "r²SCAN+U can choose the wrong magnetic order, or give one to a crystal that really has none."], "caution": "The crystal's structure or ground state is in some doubt; see the notes after the results.", "structure": {"cell": {"a": 12.619, "c": 6.167}, "sites": [["La", "4j", 0.0925, 0.268, 0], ["La", "4j", 0.2255, 0.6159, 0], ["La", "4k", 0.1091, 0.7947, 0.5], ["La", "4k", 0.297, 0.3913, 0.5], ["Mo", "2g", 0, 0, 0.1844], ["Mo", "2h", 0.5, 0.5, 0.1939], ["Mo", "4i", 0, 0.5, 0.2646], ["O", "4j", 0.1003, 0.4634, 0], ["O", "4k", 0.1043, 0.4627, 0.5], ["O", "8l", 0.0432, 0.145, 0.2725], ["O", "8l", 0.0514, 0.6385, 0.2388], ["O", "8l", 0.2429, 0.2568, 0.2475], ["O", "8l", 0.3504, 0.5436, 0.2626]], "relaxed_in": "r²SCAN+U (U = 2.7 eV on Mo)", "starting_structure": "a calculated one from the Open Quantum Materials Database"}, "values": {"mean_charges_e": {"La": 2.17, "Mo": 2.13, "O": -1.29}, "charges_of_unlike_sites_e": {"Mo1": 1.66, "Mo2": 1.68, "Mo3": 2.59, "O1": -1.29, "O2": -1.22, "O3": -1.31, "O4": -1.21, "O5": -1.37, "O6": -1.33}, "mean_basin_volumes_Å3": {"La": 18.9, "Mo": 11.9, "O": 14.6}}, "ground_state": {"method": "r²SCAN+U", "program": "our DFT code", "energy_above_hull_meV_per_atom": 49, "magnetic_order": "antiferromagnetic"}, "notes_on_the_results": {"notes": ["The remaining notes are on the crystal's structure and ground state.", "A U works against bonds between atoms of Mo or W, and favours moments in their place: in our tests with r²SCAN, it removed the pairs of MoO₂'s measured structure, and took the real La₂Mo₂O₇ from 9 to 67 meV per atom above the hull. This crystal has such bonds, so its energy above the hull is probably too high. Here such atoms have moments and lie near enough to bond, so those moments, the structure and any gap may be false."]}, "run_times": {"this_property": ["Our DFT code, r²SCAN+U single point with Bader charges (128 atoms, 3×3×3 k-mesh, spin-polarised): 5.8 min on 32 vCPUs (AMD EPYC)."]}}